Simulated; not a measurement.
{"formula": "Ba2AlNbO6", "space_group": "Fm-3m", "property": "vacancy", "of": {"defect": "Nb vacancy", "charge": 0}, "method": {"name": "r²SCAN supercell, relaxed in a fixed cell", "program": "our DFT code", "known_error": "In 25 pure metals the vacancy's energy was 0.3 eV from the measured one on average and up to 1.1 eV off, and five vacancies other than O's in compounds with a gap were 0.2 to 1.1 eV too low; no alloy or metallic compound was checked, and of magnetic compounds only two oxides, whose O vacancies were 0.3 and 0.9 eV too high."}, "notes": ["It is in a supercell of 80 atoms that repeats every 11.3 Å.", "In the compound the chemical potential of Nb is at most its element's, and wherever it is lower, the vacancy costs less by as much.", "Only the neutral defect was calculated, though in a crystal with a gap a charged one may cost less.", "The remaining notes are on the crystal's structure and ground state.", "In a wide-gap oxide of Ti, V, Nb, Ta, Mo or W, the gap in r²SCAN is typically 0 to 15% below the measured edge of absorption, by our tests."], "caution": "Some of these results are doubtful; see the notes after them.", "structure": {"cell": {"a": 7.976}, "sites": [["Ba", "8c", 0.25, 0.25, 0.25], ["Al", "4a", 0, 0, 0], ["Nb", "4b", 0.5, 0.5, 0.5], ["O", "24e", 0.2476, 0, 0]], "relaxed_in": "r²SCAN", "starting_structure": "a calculated one from the Alexandria database"}, "values": {"formation_energy_with_its_atom_put_in_its_element_eV": 15.44, "the_same_with_no_atom_moved_eV": 18.59, "element_as": "bcc Nb (space group Im-3m)", "change_of_net_moment_muB": 1.0, "is_lower_by_another_search": true}, "ground_state": {"method": "r²SCAN", "program": "our DFT code", "energy_above_hull_meV_per_atom": 10, "magnetic_order": "none"}, "notes_on_the_results": {"notes": ["Relaxing moves the nearest atoms: 6 O by between 1.36 Å inwards and 0.26 Å outwards. The distances that shorten by 0.4 Å or more, to under 3.6 Å, are 2 O–O from 2.85 to 1.36 Å, 1 Ba–O from 4.90 to 3.29 Å, 2 Ba–O from 4.90 to 3.54 Å, 1 O–O from 2.85 to 2.24 Å and 1 O–O from 4.03 to 2.73 Å.", "The crystal's gap in r²SCAN is 3.48 eV, and the vacancy leaves 8.0 electrons in it, about 0.5 eV above the valence band, and 1.0 empty states in it, about 1.0 eV above the valence band. Further filled levels lie up to about 0.3 eV above the valence band.", "Many real oxides, nitrides and halides trap a hole on one or two anions beside a cation's vacancy, and a functional without exact exchange tends to spread it. So such a vacancy's empty levels may lie much deeper in the gap, and nothing here shows that it is a shallow acceptor.", "A learned potential (PET-OMat) gave DFT its first guess. It also pushed the atoms around this vacancy to look for other minima, and the lowest that it reached in that way led DFT to a higher form. Four further starting structures for DFT had a new bond or two between the vacancy's anions, or one anion moved into the empty site. One of the second kind gave the lowest form. Also relaxed: the same site from a pushed guess, 0.29 eV higher (its largest move is O's 0.89 Å, its shortest new contact is O–O at 1.25 Å and its highest filled level lies about 0.4 eV above the valence band); the same site from the undistorted crystal, 1.14 eV higher (its largest move is O's 0.31 Å and its highest filled level lies about 0.4 eV above the valence band); the same site from a starting structure with bonded anions, 1.46 eV higher (its largest move is O's 0.74 Å, its shortest new contact is O–O at 1.40 Å and its highest filled level lies about 1.1 eV above the valence band); the same site from a starting structure with bonded anions, 1.57 eV higher.", "Our separate study of its charges, by VASP in the same functional, gave the neutral vacancy 15.01 eV against its element. So a lower form may have been missed here, though that study's supercell and single k-point may account for a few tenths of an eV."]}, "run_times": {"this_property": ["The learned potential PET-OMat, relaxations of a supercell with a vacancy (79 atoms, 1 defect position): 55 s on 16 vCPUs (AMD EPYC).", "Our DFT code, r²SCAN relaxation in a fixed cell, 14 runs (2×2×2 k-mesh): from 19 s (79 atoms, 8 steps) to 94 s (79 atoms, spin-polarised, 8 steps) on 16 vCPUs (AMD EPYC), summing to 9.7 min.", "Our DFT code, r²SCAN single point, 21 runs (79 atoms, spin-polarised): from 18 s to 2.0 min (both of those: 2×2×2 k-mesh) on 16 vCPUs, summing to 17 min.", "Our DFT code, r²SCAN single point, 2 runs (10 atoms): 4 s (4×4×4 k-mesh) and 5 s (128 k-points) on 4 vCPUs (AMD EPYC).", "Together these used 7.4 vCPU-hours.", "Its runs, timed or not, include those on the perfect crystal, but not any shared ones behind its element's energy."]}}